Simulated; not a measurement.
{"formula": "NdMoO4Br", "space_group": "P-1", "property": "point defect", "of": {"defect": "N on O's site", "site": ["O", "2i", 0.19, 0.4295, 0.7025]}, "method": {"name": "DD-RSH-CAM supercell at one k-point, with the atoms held where r²SCAN left them after a search in PBEsol, and corrected for its size", "program": "VASP 6.6.1, with our DFT code for the band gap and the permittivities, and pydefect 0.10.1 for the correction", "known_error": "Four deep acceptors' levels were 0.4 to 1.2 eV deeper than measured."}, "notes": ["Only the nearest neighbours are listed, so longer bonds may be left out.", "The remaining notes are on the crystal's structure and ground state.", "Nd is calculated as trivalent, with its 4f electrons held in the core, so their moment and levels are left out. Its PAW file is pslibrary's, regenerated with an added f projector that was set by agreement with VASP.", "The gap in r²SCAN is usually too narrow, but the 4f levels that are left out, above all Pr's and Tb's, can really lie inside a wide gap, and make the real one narrower still."], "caution": "Some of these results are doubtful; see the notes after them.", "structure": {"cell": {"a": 6.975, "b": 7.435, "c": 11.295, "alpha": 106.49, "beta": 106.85, "gamma": 92.25}, "sites": [["Nd", "2i", 0.1032, 0.3577, 0.2319], ["Nd", "2i", 0.1428, 0.1256, 0.731], ["Mo", "2i", 0.2343, 0.8191, 0.1341], ["Mo", "2i", 0.2745, 0.5895, 0.6314], ["O", "2i", 0.109, 0.021, 0.1794], ["O", "2i", 0.1246, 0.6628, 0.1994], ["O", "2i", 0.1635, 0.7932, 0.6972], ["O", "2i", 0.1761, 0.7326, 0.9652], ["O", "2i", 0.1815, 0.509, 0.4612], ["O", "2i", 0.19, 0.4295, 0.7025], ["O", "2i", 0.4629, 0.3683, 0.3218], ["O", "2i", 0.4957, 0.8685, 0.2066], ["Br", "2i", 0.2449, 0.0338, 0.4827], ["Br", "2i", 0.3056, 0.288, 0.0196]], "relaxed_in": "r²SCAN", "starting_structure": "a calculated one from the Materials Project"}, "values": {"host_band_gap_eV": 4.31, "stable_charges": [1, 0, -1], "further_charges_may_be_stable": true, "transition_levels": [{"charges": "+1/0", "above_valence_band_eV": 0.68, "below_conduction_band_eV": 3.63}, {"charges": "0/-1", "above_valence_band_eV": 1.13, "below_conduction_band_eV": 3.17}]}, "ground_state": {"method": "r²SCAN", "program": "our DFT code", "energy_above_hull_meV_per_atom": 0, "magnetic_order_without_4f_moments": "none"}, "notes_on_the_results": {"notes": ["Charges from +3 to −1 were calculated, in a supercell of 56 atoms whose images lie 10.0 Å apart. There, at one mean-value k-point, away from Γ, VASP relaxed 18 defect structures with PBEsol, and then, with r²SCAN, the best at each charge that the defect held. A relaxation stops, often at its first step in the second functional, once it is predicted to gain under 4 meV more in the first or 8 meV in the second, and that gain is counted. One that runs out of steps may have up to 50 meV left. The size correction (after Kumagai and Oba) uses a static permittivity of 8.5 to 10.4 by axis. Of three sites it is on the one that is lowest at a charge of −1, by 0.24 and 0.32 eV in PBEsol. Its other charges were started only there, and on another site its levels may differ. Of the eight sites that O has, only three were calculated.", "VASP then ran DD-RSH-CAM on four of the defect's structures and on the perfect cell, with the atoms held. Those are the states that were stable in r²SCAN or might become so, and the hybrid hasn't tested any other charge. The valence-band top is the perfect cell's highest level, moved by r²SCAN's step from its k-point to the true top, and the gap of 4.3 eV is DD-RSH-CAM's by our DFT code. The 4f electrons of Nd are held in the core, so any band edge, level or trapping that they would bring is left out. DD-RSH-CAM's share of exact exchange falls from 100% at short range to 27% at long range, which is the inverse of the crystal's electronic permittivity, and is half way between at 0.4 Å. Where a band edge is made of d levels whose shell isn't full, DD-RSH-CAM's gap can be far too wide: by 1 to 3 eV in the monoxides from MnO to NiO (Liu et al., 2020, J. Phys.: Condens. Matter 32, 015502). In our tests it is 0.7 eV too wide in TiO₂, whose shell is empty, and in LiCoO₂, whose cobalt has no moment, it is 6.5 eV where HSE06 gives 4.2.", "As the Fermi level rises through the gap, the defect's charge goes from +1 to 0, then −1. (+1/0) lies 0.68 eV above the valence-band top and 3.63 eV below the conduction-band bottom. (0/−1) lies 1.13 eV above the valence-band top and 3.17 eV below the conduction-band bottom.", "Counting from the valence-band top, the study from r²SCAN's energies, in HSE06's gap of 3.1 eV, has (0/−1) at 1.12 eV. That puts (0/−1) 1.94 eV below HSE06's conduction-band bottom. That study's energy at a charge of 0 isn't plain r²SCAN's, whose self-interaction tends to spread a carrier. The trapped hole's energy is taken from its orbital, as calculated in the same structure without that carrier.", "At a charge of −1, it has 1 Mo at 1.74 Å and 1 Nd at 2.39 Å, where O had 1 Mo at 1.78 Å and 1 Nd at 2.39 Å. At a charge of 0, with one unpaired electron and 87% of the atoms' spin on two Br, it has 1 Mo at 1.74 Å and 1 Nd at 2.40 Å, where O had 1 Mo at 1.78 Å and 1 Nd at 2.39 Å. At a charge of +1, it has 1 O at 1.46 Å and 1 Mo at 1.84 Å, where O had 1 Mo at 1.78 Å and 1 Nd at 2.39 Å (of which 1 Nd is now 3.79 Å away), and lies 1.4 Å off the site, and one Mo atom has moved 0.9 Å away from the defect's site.", "At a charge of −1, DD-RSH-CAM leaves a force of 1.5 eV/Å, net of any in the perfect cell, on an atom, so that state might gain up to some tenths of an eV by relaxing. With self-interaction taken out, the study in r²SCAN traps a hole 1.12 eV from the valence-band top, at a charge of 0. Methods can differ by half an eV or more on such a carrier, even on one structure.", "No starting structure put a second hole into the first one's distortion, so a state with two may lie lower than any here, which would deepen its level or add one.", "In the study in r²SCAN, the last hole at a charge of +1 is bound hardly more deeply, if at all, than one that traps itself in the perfect crystal, which gains 0.77 eV with its self-interaction avoided. So it may belong or pass to the host, and that charge may not be stable.", "Another form of this crystal is 2 meV per atom lower, so this one may be unstable to a distortion that this supercell can't hold."]}, "run_times": {"this_property": ["Our DFT code, r²SCAN DFPT permittivity and Born charges with their ground state (28 atoms, 36 k-points, 144-point k-mesh for the field's response in a reduced basis): 8.8 min on 16 vCPUs (AMD EPYC).", "Our DFT code, RPA@r²SCAN dielectric matrix at one q-point with its ground state (28 atoms, 2 k-points, 2,223 empty bands, 100 eV screening cutoff): 1.7 min on 16 vCPUs (AMD EPYC).", "Our DFT code, DD-RSH-CAM single point (28 atoms, 24 k-points): 8.1 min on 32 vCPUs (Intel Xeon).", "Our DFT code, DD-RSH-CAM's screened stand-in single point with band energies (28 atoms, 24 k-points, bands at 3 k-points): 11 min on 32 vCPUs (Intel Xeon).", "Our DFT code, r²SCAN single point (28 atoms, 24 k-points): 8 s on 16 vCPUs (AMD EPYC).", "Our DFT code, HSE06 single point with band energies (28 atoms, 24 k-points, bands at 3 k-points): 5.3 min on 32 vCPUs (Intel Xeon).", "Our DFT code, r²SCAN single point with band energies (28 atoms, 48 k-points, bands at 4 k-points): 14 s on 16 vCPUs (AMD EPYC).", "Our DFT code, r²SCAN DFPT Γ-point phonons, permittivity and Born charges with their ground state (28 atoms, 36 k-points, 144-point k-mesh for the field's response in a reduced basis): 98 min on 16 vCPUs (AMD EPYC).", "pydefect, finite-size charge corrections, 28 runs: 2 to 3 s each on 4 vCPUs, summing to 61 s.", "Its runs, timed or not, include those on the perfect crystal, and the semilocal search for the defect's structures."]}}